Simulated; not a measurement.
{"formula": "SrMgZn2Al2", "space_group": "P-3m1", "property": "Bader charges", "method": {"name": "r²SCAN, with Bader's analysis of the density", "program": "our DFT code", "known_error": "In our tests on over 100 crystals, our DFT code's and VASP's mean charges of an element differed by 0.01 e in the median, and by about 0.3 e at most, in perchlorates, where our DFT code's match a calculation with all the electrons."}, "notes": ["A Bader charge is not an oxidation state: in a salt it's usually smaller, and in an alloy it also counts how the atoms share the space.", "Our own script averages the atoms' charges, and gives any maximum of the density on a bond between two like atoms of a non-metal or metalloid to those atoms.", "Electrons between the atoms, as in an electride, count as an atom's unless the density has a maximum there."], "values": {"mean_charges_e": {"Sr": 1.33, "Mg": 1.56, "Zn": -1.51, "Al": 0.07}, "mean_basin_volumes_Å3": {"Sr": 20.7, "Mg": 6.5, "Zn": 28.5, "Al": 21.9}}, "structure": {"cell": {"a": 4.438, "c": 7.491}, "sites": [["Sr", "1a", 0, 0, 0], ["Mg", "1b", 0, 0, 0.5], ["Zn", "2d", "1/3", "2/3", 0.3029], ["Al", "2d", "1/3", "2/3", 0.697]], "relaxed_in": "r²SCAN", "starting_structure": "a calculated one from the Alexandria database"}, "ground_state": {"method": "r²SCAN", "program": "our DFT code", "energy_above_hull_meV_per_atom": 62, "magnetic_order": "none"}, "run_times": {"this_property": ["Our DFT code, r²SCAN single point with Bader charges (6 atoms, 847 k-points): 10 s on 4 vCPUs (AMD EPYC)."]}}